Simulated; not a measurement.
{"formula": "La4Al2O9", "space_group": "P2_1/c", "property": "point defect", "of": {"defect": "N on O's site", "site": ["O", "4e", 0.0633, 0.7392, 0.8778]}, "method": {"name": "r²SCAN supercell at one k-point, searched from several starting structures in PBEsol, relaxed in VASP, given its energies by single points in our DFT code, corrected for its size, and set against HSE06's band edges", "program": "VASP 6.6.1 for the supercells' structures, with our DFT code for their energies, our DFT code for the band edges and the permittivity, and pydefect 0.10.1 for the correction", "known_error": "Twenty-four acceptors' levels were 0.26 eV from measured ones on average, and mostly too deep; formation energies were 0.5 eV off for Schottky and Frenkel pairs, nearly all in halides, and a like calculation of neutral oxygen vacancies was 0.8 eV off. All those tests but the oxygen vacancies' had VASP's energies for the supercells, and not our DFT code's. The cells weren't relaxed again in our DFT code, which would usually change the energies only slightly. A capture's relaxation and emission peak are more sensitive to that."}, "notes": ["The remaining notes are on the crystal's structure and ground state.", "The gap in r²SCAN is typically 20 to 30% too narrow, by our tests."], "caution": "Some of these results are doubtful; see the notes after them.", "values": {"host_band_gap_eV": 5.71, "stable_charges": null, "transition_levels": [{"charges": "+3/+2", "above_valence_band_eV": null, "below_conduction_band_eV": null}, {"charges": "+2/+1", "above_valence_band_eV": null, "below_conduction_band_eV": null}, {"charges": "+1/0", "above_valence_band_eV": null, "below_conduction_band_eV": null}, {"charges": "0/-1", "above_valence_band_eV": 2.23, "below_conduction_band_eV": 3.48}], "formation_energy_with_fermi_level_at_valence_band_top_eV": {"+3": null, "+2": null, "+1": null, "0": 2.21, "-1": 4.44}, "formation_energy_with_fermi_level_in_mid_gap_eV": 1.59, "growth_for_these_energies": {"favours_the_defect": "most", "chemical_potentials_from_elements_at_0_K_eV": {"N": -1.03, "O": -4.43}, "in_equilibrium_with": ["the phases into which the crystal would decompose, in its place", "N₂ gas at 1000 K and 1 bar", "solid La₂O₃ from the Materials Project", "solid LaAlO₃ from the Materials Project", "solid AlN from the Materials Project"]}, "unpaired_electrons": {"+3": null, "+2": null, "+1": 0, "0": 1, "-1": 0}, "capture_of_a_carrier": {"charge_before": 0, "captures": "electron", "zero_phonon_line_eV": 3.49, "relaxation_energy_eV": 1.12, "mean_phonon_energy_meV": 61, "huang_rhys_factor": 18.5, "classical_barrier_to_nonradiative_capture_eV": 1.24, "emission_peak_if_radiative_eV": 2.36, "emission_width_at_300_K_eV": 0.68}}, "structure": {"cell": {"a": 7.946, "b": 11.087, "c": 11.449, "beta": 109.82}, "sites": [["La", "4e", 0.0246, 0.0943, 0.2922], ["La", "4e", 0.1667, 0.6256, 0.5737], ["La", "4e", 0.3369, 0.1262, 0.9173], ["La", "4e", 0.4721, 0.5811, 0.188], ["Al", "4e", 0.1503, 0.1937, 0.6229], ["Al", "4e", 0.2721, 0.6957, 0.8689], ["O", "4e", 0.0633, 0.7392, 0.8778], ["O", "4e", 0.0703, 0.0079, 0.8981], ["O", "4e", 0.1374, 0.2284, 0.4708], ["O", "4e", 0.2029, 0.0445, 0.6748], ["O", "4e", 0.2694, 0.7172, 0.2388], ["O", "4e", 0.281, 0.2156, 0.2471], ["O", "4e", 0.279, 0.5443, 0.8268], ["O", "4e", 0.4146, 0.7336, 0.0172], ["O", "4e", 0.4252, 0, 0.1064]], "relaxed_in": "r²SCAN", "starting_structure": "a calculated one from the Materials Project"}, "ground_state": {"method": "r²SCAN", "program": "our DFT code", "energy_above_hull_meV_per_atom": 12, "magnetic_order": "none"}, "notes_on_the_results": {"notes": ["Charges from +3 to −1 were calculated, in a supercell of 120 atoms whose images lie 11.5 Å apart. There, at one mean-value k-point, away from Γ, VASP relaxed 20 defect structures with PBEsol, and then, with r²SCAN, the best at each charge that the defect held. A relaxation stops, often at its first step in the second functional, once it is predicted to gain under 4 meV more in the first or 8 meV in the second, and that gain is counted. One that runs out of steps may have up to 50 meV left. The size correction (after Kumagai and Oba) uses a static permittivity of 13.2 to 17.8 by axis. Of three sites it is on the one that is lowest at a charge of −1, by 0.18 and 0.33 eV in PBEsol. Its other charges were started only there, and on another site its levels may differ. Of the nine sites that O has, only three were calculated.", "Aligned by the mean electrostatic potential, HSE06's valence-band top lies 0.71 eV below r²SCAN's, and its conduction-band bottom 0.25 eV above r²SCAN's, whose gap is 4.76 eV with the supercell's settings. Unless it is said below, a deep level stays put while those edges move, so its depth changes by that edge's shift.", "The formation energies and levels are from single points in our DFT code with r²SCAN, at the same k-point, on the structures that VASP relaxed: the perfect cell's and the defect's at charges of +3, +2, +1, 0 and −1. The elements' energies are our DFT code's too, as the chemical potentials are. The structures, the spins, the orbitals that decide which states count and the relaxation that follows a capture are VASP's. So are r²SCAN's own gap and band edges above.", "At a charge of −1, it has 2 Al at 1.80 Å and 2 La at 2.44 Å, where O had 2 Al at 1.77 Å and 2 La at 2.59 Å. At a charge of 0, with one unpaired electron and 70% of the atoms' spin on one N, it has 2 Al at 1.83 Å and 2 La at 2.60 to 2.67 Å, where O had 2 Al at 1.77 Å and 2 La at 2.59 Å. At a charge of +2, with one unpaired electron and 56% of the atoms' spin on one N, it has 1 O at 1.41 Å and 2 Al at 1.89 Å, where O had 2 Al at 1.77 Å and 2 La at 2.59 Å (of which 2 La are now 2.82 to 2.86 Å away), and one O atom has moved 1.4 Å towards the defect's site. At a charge of +3, with two unpaired electrons and 77% of the atoms' spin on one N and one O, it has 1 O at 1.29 Å, where O had 2 Al at 1.77 Å and 2 La at 2.59 Å (of which 2 La are now 2.81 to 2.92 Å away and 2 Al are now 2.07 Å away), and lies 0.6 Å off the site, and one O atom has moved 1.2 Å towards the defect's site.", "These energies put the crystal 12 meV per atom above its competing phases of other formulas, which is within the functional's error, so it is taken as level with them, which narrows the chemical potentials' range or fixes them.", "At a charge of 0 the defect can capture an electron from the conduction-band bottom, which frees 3.49 eV. The atoms then move, by 2.6 amu^½ Å in mass-weighted distance, and give 1.12 eV to phonons, so the emission peaks at 2.36 eV. Of that relaxation, 0.34 eV is the correction for the cell's size, mostly for the ions' polarisation beyond it. The motion and its forces are only those within the cell. By the forces that set off that motion, the phonons' mean energy is 61 meV, and so the Huang–Rhys factor is 19. That makes the band 0.61 eV wide at half its height in the cold, and 0.68 eV at 300 K. The two states' parabolas cross 1.2 eV up, which is the classical barrier to capture without light. Any error in HSE06's gap passes into these energies. Stiff modes rule the phonons' mean energy, so the Huang–Rhys factor is a lower bound. In our tests in GaN, this method's emission peaks were 0.15 to 0.9 eV too low.", "Much of the conduction-band bottom lies on La, whose 4f levels r²SCAN misplaces, so the defect's levels are less sure than usual.", "The closed shell at a charge of +1 came out unstable beside a stable open one, from whose structure it wasn't started. So a lower form or spin of it may have been missed, and its energy and levels aren't settled.", "These numbers aren't settled, and are only for information. With the Fermi level at the valence-band top, the formation energy came out at 0.72 eV at a charge of +1.", "N₂ and O₂ are taken as no richer than at 1000 K and 1 bar, and all else is at 0 K. With the Fermi level near enough to the valence-band top, or less than 1.27 eV below the conduction-band bottom, its energy is below zero, so it would form until it had pushed the Fermi level back.", "Its structure at a charge of +1 isn't described here, and may differ by bonds that are broken or made. No charge more positive than +3 was calculated, though it may reach one, so a level may be missing, and the formation energy too high. Each charge's spin was chosen at a k-point that splits degenerate levels, and in PBEsol unless another came close there, so a higher one may be the true one. Only the nearest neighbours are listed, so longer bonds may be left out. HSE06 often makes so wide a gap too narrow, by a few tenths of an eV or, in the widest, by over 2 eV, so levels may lie further from one edge or both than is given, and one just inside the true gap may be missed. The edges' error also passes into the formation energies of charged states, and of those with a shallow or localised carrier.", "With two or more holes, this defect may have a lower structure than the search found, since the atoms around it can then bond or move in more ways than were tried. So the values that this is likeliest to change aren't given, and the others are for the structures that were found."]}, "run_times": {"this_property": ["Our DFT code, r²SCAN single point (60 atoms, 12 k-points): 15 s on 16 vCPUs (AMD EPYC).", "Our DFT code, HSE06 single point with band energies (60 atoms, 6 k-points, bands at 1 k-point): 7.9 min on 32 vCPUs (AMD EPYC).", "Our DFT code, r²SCAN single point with band energies (60 atoms, 24 k-points, bands at 4 k-points): 22 s on 16 vCPUs (AMD EPYC).", "Our DFT code, r²SCAN DFPT Γ-point phonons, permittivity and Born charges with their ground state (60 atoms, 12 k-points, further k-points of its own for the field's response): 6.8 min on 16 vCPUs (AMD EPYC).", "pydefect, finite-size charge corrections, 23 runs: 2 to 5 s each on 4 vCPUs, summing to 61 s.", "Our DFT code, r²SCAN single point, 6 runs (120 atoms, 1 k-point): from 65 s (charged cell) to 3.9 min (spin-polarised) on 4 vCPUs (Intel Xeon), summing to 15 min.", "Its runs, timed or not, include those on the perfect crystal, and any on an element, but not those behind its hull of competing phases."]}}